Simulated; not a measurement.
{"reaction": "SbH3 + HF → SbH2F + H2", "what": "Exchange of H in antimony trihydride with HF, in the gas", "about": "Each species is calculated as one uncharged molecule in vacuum, in its lowest form found, whatever its form in a real solid, liquid or vapour. Molecules are chosen to fill series, and some have never been made.", "series": ["Exchange of H in MH3 with HF, in the gas", "Exchange of X in SbX3 with HF, in the gas", "Exchange of H in SbH3 with a co-reactant, in the gas"], "method": {"program": "The DFT code, in Gaussian basis sets, with all electrons and scalar relativity (X2C).", "structures": "Shapes, conformers and spins were searched with the learned potential OrbMol-v2. The lowest few of each spin were then relaxed in PBE0-D3(BJ), which also gave the harmonic vibrations. That used x2c-TZVPPall on C and H, and the energies' basis on other atoms.", "energies": "Single points on those structures, each with a search for lower electronic states, in x2c-TZVPPall (quadruple zeta from K on) with added diffuse functions, and with no counterpoise correction. Open shells are unrestricted, and so is a singlet where that lowers it. Each species has the spin that is lowest in ωB97M-V, which is the main method. ωB97M(2) is a double hybrid.", "CCSD(T)": "On restricted Hartree–Fock orbitals, in x2c-TZVPPall, plus MP2's change on going to x2c-QZVPPall with added diffuse functions. Hf to Hg instead have cc-pwCVTZ-PP and cc-pwCVQZ-PP, with core potentials. The valence is correlated, with any shells just under it, and the rest is frozen. It isn't extrapolated to a complete basis.", "thermal_terms": "An ideal gas at 1 bar, of rigid rotors with PBE0-D3(BJ)'s unscaled harmonic vibrations. The entropy of modes under about 100 cm⁻¹ is damped by Grimme's formula. Only one conformer counts, so entropies and free energies of floppy molecules are rough. All the methods share these terms, and the spin–orbit shift.", "charges_and_bond_orders": "Intrinsic charges and spin populations come from the DFT code's own form of intrinsic atomic orbitals, and bond orders are Wiberg–Mayer indices in similar orbitals.", "spin_orbit_coupling": "Its shift is that of self-consistent two-component PBE0, in a triple-zeta basis with spin–orbit core potentials on heavy atoms. A light degenerate radical has its first-order lowering instead, and a free F, Cl or Br atom has its hydride's shift plus that lowering (an atom's from the DFT code's built-in PBE atom)."}, "check_against_measurements": "This reaction counts as unchecked, as the check had too few cases like it. On 30 measured exchange enthalpies (nearly all the mean, per ligand, of replacing all of a centre's halides, methyls or hydrides with HF or water), ωB97M-V is off by a mean of 5 kJ/mol (11%), and passes the marks that were set beforehand.", "check_of_the_search": "Of 139 random reactions that were searched again, with 2.5 times the effort and other random starts, 0 of 263 species and 2 of 32 saddles came out over 4 kJ/mol lower. The largest fall in a barrier was 41 kJ/mol (13%). The reaction enthalpies moved by a mean of 0.1 kJ/mol (0.04%). That leaves out 1 whose repeat hadn't ended.", "products_less_reactants": {"enthalpy_at_298_K_kJ_per_mol": {"ωB97M-V": -16.8, "PBE0-D3(BJ)": -7.8, "r²SCAN-D4": -23.1, "ωB97M(2)": -15.3, "CCSD(T)": -8.5}, "agreement": "The 5 values agree on its sign. They span 15 kJ/mol, or 91% of ωB97M-V's.", "its_parts_kJ_per_mol": {"ωB97M-V electronic energy": -8.8, "spin–orbit shift": 0.1, "PBE0-D3(BJ) zero-point energy": -8.9, "heating to 298 K": 0.7}, "PBE0-D3(BJ)_entropy_at_298_K_J_per_mol_K": -9, "ωB97M-V_Gibbs_energy_at_1_bar_kJ_per_mol": {"298 K": -14, "500 K": -13, "700 K": -12}, "D3(BJ)_dispersion's_part_of_PBE0's_value_kJ_per_mol": -0.2}, "barrier": {"path": "One step, in the reactant's spin, in which one molecule of the co-reactant binds to the centre, and passes a hydrogen to the leaving ligand's donor atom. No other mechanism was searched, and one may be faster. Any complex of the two reactants isn't calculated here. Where a Lewis acid meets a base such as NH3 or H2O, the barrier from their complex can be higher by 100 kJ/mol or more.", "search": "It's the lowest found in 16 tries with the learned potential OrbMol-v2, refined in PBE0-D3(BJ). It was followed downhill to both sides in PBE0-D3(BJ) too.", "check_against_measurements": "This kind of step is unchecked, as the check had no such case. A check on 9 measured activation energies (of β-hydride elimination from alkyls of B, Al and Ga, and of the decay of SiH4, Si2H6 and GeH4) missed its marks, as only 5 gave a saddle in PBE0. With ωB97M-V added for such saddles, 9 of the same cases give one, and ωB97M-V is off by a mean of 10 kJ/mol (6.3%), and most on Si2H6, whose saddle lies under its products. Its changes between like molecules are 83% off, and too few are clear for a verdict.", "from_the_separate_reactants_to_the_saddle_without_tunnelling": {"enthalpy_at_298_K_kJ_per_mol": {"ωB97M-V": 143.7, "PBE0-D3(BJ)": 137.9, "r²SCAN-D4": 125.1, "ωB97M(2)": 150.5, "CCSD(T)": 159.9}, "agreement": "The 5 values agree on its sign. They span 35 kJ/mol, or 24% of ωB97M-V's.", "its_parts_kJ_per_mol": {"ωB97M-V electronic energy": 150.7, "spin–orbit shift": -0.1, "PBE0-D3(BJ) zero-point energy": -1.0, "heating to 298 K": -5.9}, "PBE0-D3(BJ)_entropy_at_298_K_J_per_mol_K": -116, "ωB97M-V_Gibbs_energy_at_1_bar_kJ_per_mol": {"298 K": 178, "500 K": 202, "700 K": 226}, "D3(BJ)_dispersion's_part_of_PBE0's_value_kJ_per_mol": -3.2}, "saddle_in_PBE0-D3(BJ)": {"imaginary_wavenumber_cm⁻¹": 1228, "breaking": [{"bond": "F–H", "length_Å": 1.221, "order": 0.3}, {"bond": "Sb–H", "length_Å": 2.038, "order": 0.36}], "forming": [{"bond": "H–H", "length_Å": 0.957, "order": 0.47}, {"bond": "Sb–F", "length_Å": 2.228, "order": 0.28}], "moving_hydrogen's_intrinsic_charge_e": 0.28, "centre's_intrinsic_charge_e": 0.68, "atoms_Å": "Sb 0.000 0.000 0.000; H 1.278 -0.512 -1.021; H -1.129 -0.534 -1.184; H -1.090 -1.420 0.974; F 1.000 -1.603 1.180; H -0.215 -1.714 1.224"}}, "rates": {"method": "Transition-state theory for this one path, with no tunnelling or recrossing, for a free precursor molecule in 100 Pa of the co-reactant. It's capped where the step or its reverse would outrun the collisions of hard spheres 5 Å across. Where the two bind by over about 90 kJ/mol, most of the precursor can be held as their complex, and reacts more slowly than this. It's the forward rate alone, in the high-pressure limit, so a small molecule at a reactor's pressure can be far slower, and a surface far faster. The rates aren't checked against measurements, and an error of 10 kJ/mol changes one 8-fold at 300 °C. The methods share their entropies, whose error can be tenfold too, and isn't in the spread.", "200 °C": {"log10_of_the_rate_per_s": {"ωB97M-V": -12.0, "PBE0-D3(BJ)": -11.3, "r²SCAN-D4": -9.9, "ωB97M(2)": -12.7, "CCSD(T)": -13.8}, "spread_across_methods_in_powers_of_ten": 3.9, "in_ωB97M-V": {"set_by": "the saddle", "ΔH_kJ_per_mol": 143, "log10_of_the_prefactor_of_exp(−ΔH/RT)_per_s": 3.8}}, "300 °C": {"log10_of_the_rate_per_s": {"ωB97M-V": -9.2, "PBE0-D3(BJ)": -8.6, "r²SCAN-D4": -7.5, "ωB97M(2)": -9.8, "CCSD(T)": -10.6}, "spread_across_methods_in_powers_of_ten": 3.2, "in_ωB97M-V": {"set_by": "the saddle", "ΔH_kJ_per_mol": 142, "log10_of_the_prefactor_of_exp(−ΔH/RT)_per_s": 3.8}}, "400 °C": {"log10_of_the_rate_per_s": {"ωB97M-V": -7.2, "PBE0-D3(BJ)": -6.7, "r²SCAN-D4": -5.7, "ωB97M(2)": -7.7, "CCSD(T)": -8.4}, "spread_across_methods_in_powers_of_ten": 2.7, "in_ωB97M-V": {"set_by": "the saddle", "ΔH_kJ_per_mol": 143, "log10_of_the_prefactor_of_exp(−ΔH/RT)_per_s": 3.9}}}, "species": [{"species": "SbH3", "name": "antimony trihydride", "formula": "H3Sb", "spin": "singlet", "starts_relaxed": {"by the learned potential": 16, "by DFT, until clearly higher": 3}, "in_PBE0-D3(BJ)": {"bonds_to_the_centre": [{"ligand": "H", "count": 3, "distances_Å": {"Sb–H": 1.708}, "bond_order": 0.99, "relaxed_force_constant_N_per_m": 228, "ligand's_intrinsic_charge_e": -0.09}], "angles_degrees": {"H–Sb–H": [92]}, "centre's_charge_e": {"intrinsic": 0.26, "Bader": 0.97}, "dipole_moment_D": 0.26, "highest_filled_level_eV": -7.52, "orbital_gap_eV": 7.17, "zero_point_energy_kJ_per_mol": 50.2, "entropy_at_298_K_J_per_mol_K": 233, "strongest_harmonic_infrared_bands_[cm⁻¹,km/mol]": [[799, 57], [842, 38], [1971, 459]], "atoms_Å": "Sb 0.000 0.000 0.000; H 1.153 -0.791 -0.980; H -1.027 0.261 -1.340; H -0.774 -1.479 0.363"}}, {"species": "HF", "name": "hydrogen fluoride", "formula": "HF", "smiles": "F", "spin": "singlet"}, {"species": "SbH2F", "name": "fluorodihydridoantimony", "formula": "H2FSb", "spin": "singlet", "starts_relaxed": {"by the learned potential": 16, "by DFT, until clearly higher": 3}, "in_PBE0-D3(BJ)": {"bonds_to_the_centre": [{"ligand": "H", "count": 2, "distances_Å": {"Sb–H": 1.716}, "bond_order": 0.96, "relaxed_force_constant_N_per_m": 222, "ligand's_intrinsic_charge_e": -0.11}, {"ligand": "F", "count": 1, "distances_Å": {"Sb–F": 1.921}, "bond_order": 0.62, "relaxed_force_constant_N_per_m": 359, "ligand's_intrinsic_charge_e": -0.6}], "angles_degrees": {"F–Sb–H": [94], "H–Sb–H": [90]}, "centre's_charge_e": {"intrinsic": 0.82, "Bader": 1.39}, "dipole_moment_D": 2.45, "highest_filled_level_eV": -7.88, "orbital_gap_eV": 6.17, "zero_point_energy_kJ_per_mol": 39.8, "entropy_at_298_K_J_per_mol_K": 267, "strongest_harmonic_infrared_bands_[cm⁻¹,km/mol]": [[607, 98], [642, 6], [672, 15], [841, 40], [1945, 372]], "atoms_Å": "Sb 0.000 0.000 0.000; H 1.490 -0.748 -0.408; H 0.818 1.471 0.338; F 0.039 -0.600 1.824"}}, {"species": "H2", "name": "hydrogen", "formula": "H2", "smiles": "[H][H]", "spin": "singlet"}], "run_times": ["search over shapes, conformers and spins, with the learned potential OrbMol-v2, 4 runs (2 to 4 atoms): 10 to 21 s each on 4 vCPUs (AMD EPYC, Intel Xeon).", "PBE0-D3(BJ) relaxations and vibrations, in the DFT code, 4 runs (2 to 4 atoms): 3 to 65 s each on 4 vCPUs (AMD EPYC).", "single points in four functionals, with PBE0's charges and bond orders, in the DFT code, 5 runs (2 to 6 atoms): 9 to 34 s each on 4 vCPUs (AMD EPYC).", "PBE0 single points without and with spin–orbit coupling, in the DFT code, 5 runs (2 to 6 atoms): 3 to 8 s each on 4 vCPUs (AMD EPYC).", "CCSD(T) in a triple-zeta basis, and MP2 in a quadruple-zeta one, in the DFT code, 4 runs (2 to 4 atoms): 3 to 9 s each on 4 vCPUs (AMD EPYC).", "search for the saddle point, with the learned potential OrbMol-v2 (6 atoms): 38 s on 4 vCPUs (Intel Xeon).", "PBE0-D3(BJ) saddle search and vibrations, in the DFT code (6 atoms): 119 s on 4 vCPUs (AMD EPYC).", "CCSD(T) in a triple-zeta basis, and MP2 in a quadruple-zeta one, in the DFT code (6 atoms): 11 s on 8 vCPUs (AMD EPYC)."]}